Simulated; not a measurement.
{"formula": "MnFeSi2O6", "space_group": "C2/c", "property": "relaxed structure and formation energy", "method": {"name": "r²SCAN+U (U = 1.7 eV on Mn and 2.5 eV on Fe)", "program": "dft", "known_error": "On oxides and halides with a U in our tests, it missed measured formation enthalpies by 0.03 eV per atom and volumes by 1% on average. Its competing phases and elements may have used any of our builds. Put on one zero, their energies agreed within 0.13 meV per atom in nine of ten, but about one magnetic run in fifty ended in another state."}, "notes": ["A learned potential took the relaxation's first steps, and DFT finished it. No distortion of lower symmetry was looked for, except any that an order of spins or orbitals brings, so the crystal may be unstable against one.", "The hull is built from a list of measured and predicted phases of these elements, in the same method. Most of those were relaxed by a learned potential and then loosely by DFT, which in a few left the potential's cell as it was.", "The energies of the metals with a U, and of O₂, F₂ and Cl₂, each have a shift that is fitted to measured formation enthalpies.", "A label such as O1 counts that element's sites, in the structure's order.", "The formation energy is relative to Mn's fitted energy, Fe's fitted energy, diamond Si and O₂'s fitted energy.", "Our list of phases has no other structure of this formula, so none was compared.", "In our tests on oxides, the gap in r²SCAN with a U missed measured ones by 0.5 eV on average, and was about as often too wide as too narrow.", "r²SCAN+U can choose the wrong magnetic order, or give one to a crystal that really has none."], "caution": "Some of these results are doubtful; see the notes after them.", "values": {"formation_energy_eV_per_atom": -2.592, "energy_above_hull_meV_per_atom": 3, "band_gap_eV": 3.04, "gap_is_direct": false, "least_direct_gap_eV": 3.15, "density_g_per_cm3": 3.8, "volume_Å3_per_atom": 11.5, "magnetic_order": "antiferromagnetic", "kind_of_order_is_decided_in_this_method": true, "net_moment_μB_per_formula_unit": 0.0, "dimensions_of_bonding": 3, "is_polar": false, "nearest_neighbours_Å": {"Si–O": 1.61, "Fe–O": 1.96, "Mn–O": 2.13}, "neighbours": {"Mn": "6 O (2 at 2.13, 2 at 2.17 and 2 at 2.29 Å) [MnO₆ octahedron, angles 80 to 99°]", "Fe": "4 O (2 at 1.96 and 2 at 2.12 Å) [FeO₄, with angles of 88, 91, 94 and 173°]", "Si": "4 O at 1.61 to 1.65 Å [SiO₄ tetrahedron, angles 106 to 116°]", "O1": "1 Si at 1.61 Å, 1 Fe at 1.96 Å and 1 Mn at 2.17 Å", "O2": "1 Si at 1.62 Å, 1 Fe at 2.12 Å and 2 Mn at 2.13 and 2.29 Å", "O3": "2 Si at 1.64 and 1.65 Å (140° apart)"}, "shortest_distances_of_other_pairs_Å": {"Mn–Fe": 3.0, "Fe–Si": 3.07, "Si–Si": 3.09, "Mn–Mn": 3.26, "Mn–Si": 3.31}, "lowest_mixture_of_other_formulas": [{"formula": "MnSiO3", "space_group": "P-1", "share_of_atoms": 0.5, "formation_energy_eV_per_atom": -2.711, "structure_is_from": "the Materials Project"}, {"formula": "Fe2SiO4", "space_group": "Pnma", "share_of_atoms": 0.35, "formation_energy_eV_per_atom": -2.203, "structure_is_from": "the Materials Project"}, {"formula": "SiO2", "space_group": "P3_221", "share_of_atoms": 0.15, "formation_energy_eV_per_atom": -3.12, "structure_is_from": "the Materials Project"}], "energy_above_that_mixture_meV_per_atom": 3}, "measured": ["Measured on MnFe(SiO3)2 (pyroxmangite, P-1): density 3.817 g/cm³ (298 K, X-ray)."], "structure": {"cell": {"a": 9.852, "b": 9.311, "c": 5.318, "beta": 109.41}, "sites": [["Mn", "4e", 0, 0.1013, 0.25], ["Fe", "4e", 0, 0.7487, 0.25], ["Si", "8f", 0.1992, 0.4157, 0.2313], ["O", "8f", 0.1213, 0.2646, 0.1258], ["O", "8f", 0.1261, 0.0875, 0.6613], ["O", "8f", 0.1464, 0.5265, 0.9754]], "relaxed_in": "r²SCAN+U (U = 1.7 eV on Mn and 2.5 eV on Fe)", "before_relaxation": {"source": "a calculated one from the Alexandria database", "space_group": "C2/c", "cell": {"a": 10.262, "b": 9.272, "c": 5.469, "beta": 111.85}, "sites": [["Mn", "4e", 0, 0.1007, 0.25], ["Fe", "4e", 0, 0.7378, 0.25], ["Si", "8f", 0.2063, 0.4137, 0.2068], ["O", "8f", 0.1211, 0.2622, 0.1395], ["O", "8f", 0.1223, 0.0923, 0.6672], ["O", "8f", 0.1531, 0.4905, 0.9092]]}}, "notes_on_the_results": {"notes": ["The crystal's relaxation moved far from the starting structure.", "Through its 6 O, Mn shares edges with 2 Mn and 3 Fe, and corners with 6 Si. Through its 4 O, Fe shares edges with 3 Mn, and corners with 4 Si. Through its 4 O, Si shares corners with 3 Mn, 2 Fe and 2 Si (Si–O–Si 140°).", "Occupations of the d shells' natural orbitals, out of 1 for each spin, with U = 2.5 eV on Fe and 1.7 eV on Mn: Mn, majority 1.00 × 3, 0.99 × 2 and minority 0.09, 0.08, 0.03, 0.02 × 2; Fe, majority 1.00 × 3, 0.99, 0.98 and minority 0.99, 0.13, 0.05 × 2, 0.04.", "The electrons with a U may settle in several states, and this is the lowest that a search found in this cell.", "The band gap is indirect, from the zone-boundary point k = (0, 1, 0) to Γ. The least direct gap lies at Γ. Here k is in the reciprocal axes of the conventional cell."]}, "run_times": {"relaxation_and_ground_state": ["The learned potential PET-OMat, first guess at the structure, which DFT may not use (20 atoms): 17 s on 4 vCPUs (AMD EPYC).", "r²SCAN+U single point (20 atoms, 45 k-points, spin-polarised): 31 s on 4 vCPUs (AMD EPYC).", "r²SCAN+U search for the lowest filling of the orbitals, 2 runs (20 atoms, 12 k-points, spin-polarised, light settings): 12 to 44 s each on 4 vCPUs (AMD EPYC).", "r²SCAN+U single point, 13 runs (20 atoms, spin-polarised): from 11 s (45 k-points) to 28 s (40 k-points, light settings) on 4 vCPUs (AMD EPYC), summing to 3.8 min.", "r²SCAN+U single point, 19 runs (spin-polarised): from 10 s (40 atoms, 20 k-points, light settings) to 24 s (20 atoms, 168 k-points) on 16 vCPUs (AMD EPYC), summing to 4.4 min.", "r²SCAN+U relaxation, 3 runs (20 atoms, spin-polarised): from 16 s (40 k-points, 7 steps) to 24 s (40 k-points, 8 steps) on 16 vCPUs (AMD EPYC), summing to 62 s.", "r²SCAN+U single point with band energies, 2 runs (20 atoms, 168 k-points, spin-polarised): 23 s (bands at 10 k-points) and 35 s (bands at 105 k-points) on 16 vCPUs (AMD EPYC).", "Together these used 2.1 vCPU-hours."]}}